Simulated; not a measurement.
{"formula": "BaCaSn", "space_group": "P-62m", "property": "band gap", "method": {"name": "HSE06, without phonons or spin–orbit coupling, but for the values that name the coupling", "program": "dft", "known_error": "In our tests HSE06 closed several narrow gaps, of up to 0.3 eV, and an optical one of 0.75 eV. A zero can also be false where the real crystal has a lower symmetry."}, "caution": "The crystal's structure or ground state is in some doubt; see the notes after the results.", "values": {"band_gap_eV": 0.0, "band_gap_with_spin_orbit_eV": 0.0}, "structure": {"cell": {"a": 8.667, "c": 5.294}, "sites": [["Ba", "3f", 0.4225, 0, 0], ["Ca", "3g", 0.7453, 0, 0.5], ["Sn", "1a", 0, 0, 0], ["Sn", "2d", "1/3", "2/3", 0.5]], "relaxed_in": "r²SCAN", "starting_structure": "a calculated one from the Open Quantum Materials Database"}, "ground_state": {"method": "r²SCAN", "program": "dft", "energy_above_hull_meV_per_atom": 46, "band_gap_eV": 0.0, "band_gap_with_spin_orbit_eV": 0.0, "magnetic_order": "none"}, "notes_on_the_results": {"notes": ["The bands touch, cross or nearly do, so any gap is under 0.05 eV.", "The band edges aren't followed once the gap has closed, so how far the bands overlap or have crossed is unknown.", "When HSE06 is made self-consistent with spin–orbit coupling, any gap is still under 0.05 eV.", "The remaining notes are on the crystal's structure and ground state.", "The crystal lies 46 meV per atom above another structure of this formula, one from the Materials Project in space group Pnma.", "The ground state's bands, in r²SCAN, touch or overlap only slightly, and that functional can close a real gap."]}, "run_times": {"this_property": ["HSE06 single point with band energies (9 atoms, 80 k-points, bands at 4 k-points): 75 s on 16 vCPUs (Intel Xeon).", "HSE06+SOC single point with band energies (9 atoms, 80 k-points, bands at 1 k-point): 3.9 min on 32 vCPUs (Intel Xeon).", "Together these used 2.4 vCPU-hours."]}}